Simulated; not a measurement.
{"formula": "Pb2VO2(SeO3)2Cl", "space_group": "P2_1", "property": "an insulator's quasiparticle gap, as photoemission measures it", "method": {"name": "G₀W₀, starting from the crystal as relaxed in r²SCAN", "program": "dft", "settings": {"start": "PBE"}, "as_run": ["G₀W₀ from PBE, by the DFT code, on the structure that r²SCAN relaxed in the DFT code, with the screening's full dependence on frequency and without spin–orbit coupling or phonons."], "by_quantity": ["band gap, least direct gap: G₀W₀ from PBE"], "in_general": "One step of many-body perturbation theory corrects a starting functional's band edges for screened exchange and correlation. Excitons, phonons and spin–orbit coupling, which usually lower absorption edges, are left out. Started from r²SCAN it averaged 0.1 eV above 24 simple solids' measured gaps, and started from HSE06 0.3, scattering by 0.2. Those tests extrapolated the basis, where this calculation takes the DFT code's correction for it, and their errors needn't hold where compact d or f levels form a band edge. The DFT code calculates the quasiparticle levels. Our own scripts extrapolate them in k-points, apply the DFT code's correction for the incomplete basis, interpolate the corrections onto the crystal's denser bands, and for heavy atoms may estimate spin–orbit coupling from its effect in r²SCAN.", "caveats": ["One step of GW depends on its start. From PBE it usually leaves gaps too narrow, most with shallow filled d levels, or where it more than doubles PBE's gap."]}, "notes": ["G₀W₀ from PBE, by the DFT code, on the structure that r²SCAN relaxed in the DFT code, with the screening's full dependence on frequency and without spin–orbit coupling or phonons."], "caution": "Some of these results are doubtful; see the notes after them.", "values": {"band_gap_by_G₀W₀_from_PBE_in_eV": 3.11, "least_direct_gap_by_G₀W₀_from_PBE_in_eV": 3.16, "excess_of_the_least_direct_gap_over_the_band_gap_by_G₀W₀_from_PBE_in_eV": 0.06}, "structure": {"cell": {"a": 8.404, "b": 5.297, "c": 10.774, "beta": 112.11}, "sites": [["Pb", "2a", 0.1771, 0, 0.1862], ["Pb", "2a", 0.2982, 0.4585, 0.5028], ["V", "2a", 0.3517, 0.4724, 0.94], ["Se", "2a", 0.1265, 0.963, 0.8052], ["Se", "2a", 0.4897, 0.4534, 0.2737], ["Cl", "2a", 0.1212, 0.9408, 0.4424], ["O", "2a", 0.0864, 0.4136, 0.2555], ["O", "2a", 0.1352, 0.2333, 0.8939], ["O", "2a", 0.1843, 0.7366, 0.934], ["O", "2a", 0.3268, 0.3848, 0.127], ["O", "2a", 0.3341, 0.5108, 0.7862], ["O", "2a", 0.4188, 0.709, 0.334], ["O", "2a", 0.4409, 0.2278, 0.3698], ["O", "2a", 0.4734, 0.1547, 0.969]], "relaxed_in": "r²SCAN", "starting_structure": "a measured one from the Crystallography Open Database"}, "notes_on_the_results": {"notes": ["Band gap by G₀W₀: 3.11 eV, indirect, from a point near k = (0, 0.33, 0.5) to Γ. The least direct gap is 3.16 eV, at the zone-boundary point k = (0, 0, 0.5). Other k-points, in another valley or along a flat band, lie so near an edge in energy that whether the gap is direct is too close to tell. Taken at face value, the valence band is 0.02 eV lower at a point near k = (0, 0.33, 0) than at a point near k = (0, 0.33, 0.5), and the conduction band is about as high at the zone-boundary point k = (0, 0, 0.5) as at Γ. Here k is in the reciprocal axes of the conventional cell.", "In PBE, G₀W₀'s two edge states lie 1.44 eV apart. With bare exact exchange in place of PBE's exchange and correlation they would lie 12.4 eV apart, so screening takes back 9.3 eV. The quasiparticles' weights Z are 0.75 at the top and 0.71 at the bottom.", "Convergence: 18 k-points, with the screening and the empty bands cut off at 100 eV, give an unconverged 3.43 eV between the final edge states. Extrapolating the mesh, from 9 and 18 points, changes that by −0.02 eV. The DFT code's own correction for the incomplete basis, taken from two further runs on that finer mesh, one without it and one with it and with the program's own choice of bands and screening cutoff, changes those states' separation by −0.31 eV. An edge lies between the mesh's points, where the correction is interpolated. The numerical error is about ±0.25 eV, mostly from the basis. That error's share from the basis isn't measured for this crystal, but is taken as 40% of the correction, and at least 0.25 eV.", "The compact d levels of V converge very slowly with the basis in GW, so where they form a band edge, the gap rests on the DFT code's correction for that basis, and may be off by a few tenths of an eV. But its accuracy isn't established for V, where the error may be larger. Spin–orbit coupling changes r²SCAN's gap by under 0.02 eV."], "on_the_method": {"caveats": ["The compact d levels of V converge very slowly with the basis in GW, so where they form a band edge, the gap rests on the DFT code's correction for that basis, and may be off by a few tenths of an eV. But its accuracy isn't established for V, where the error may be larger.", "An edge lies between the mesh's points, where the correction is interpolated. The numerical error is about ±0.25 eV, mostly from the basis. That error's share from the basis isn't measured for this crystal, but is taken as 40% of the correction, and at least 0.25 eV."], "uncertainty_of_the_calculation": {"band gap": "0.25 eV"}}}, "run_times": {"this_calculation": ["G₀W₀@PBE quasiparticle energies with their ground state (28 atoms, 9 k-points, 1,137 bands, 100 eV screening cutoff): 4.5 min on 16 vCPUs (AMD EPYC).", "G₀W₀@PBE quasiparticle energies with their ground state (28 atoms, 18 k-points, 1,137 bands, 100 eV screening cutoff): 18 min on 60 vCPUs (AMD EPYC).", "G₀W₀@PBE quasiparticle energies without the basis correction, with their ground state (28 atoms, 18 k-points, 1,137 bands, 100 eV screening cutoff): 77 s on 16 vCPUs (Intel Xeon).", "G₀W₀@PBE quasiparticle energies with the basis correction, with their ground state (28 atoms, 18 k-points, 699 bands, 100 eV screening cutoff): 79 s on 16 vCPUs (Intel Xeon).", "r²SCAN single point with band energies, 2 runs (28 atoms, 24 k-points): 29 s (bands at 2 k-points) and 32 s (bands at 6 k-points) on 4 vCPUs (AMD EPYC).", "r²SCAN+SOC single point with band energies (28 atoms, 24 k-points, with a search for the band edges over many further k-points): 44 s on 16 vCPUs (AMD EPYC).", "Together these used 20 vCPU-hours."]}}